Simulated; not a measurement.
{"formula": "Y2AgIn8", "space_group": "P4/mmm", "property": "Bader charges", "method": {"name": "r²SCAN, with Bader's analysis of the density", "program": "our DFT code", "known_error": "In our tests on over 100 crystals, our DFT code's and VASP's mean charges of an element differed by 0.01 e in the median, and by about 0.3 e at most, in perchlorates, where our DFT code's match a calculation with all the electrons."}, "notes": ["Sites are numbered by element in the order of the structure's list, and are given only where an element's atoms differ by 0.05 e or more.", "A Bader charge is not an oxidation state: in a salt it's usually smaller, and in an alloy it also counts how the atoms share the space.", "Our own script averages the atoms' charges, and gives any maximum of the density on a bond between two like atoms of a non-metal or metalloid to those atoms.", "Electrons between the atoms, as in an electride, count as an atom's unless the density has a maximum there."], "structure": {"cell": {"a": 4.749, "c": 11.987}, "sites": [["Y", "2g", 0, 0, 0.3154], ["Ag", "1a", 0, 0, 0], ["In", "2e", 0, 0.5, 0.5], ["In", "2h", 0.5, 0.5, 0.3103], ["In", "4i", 0, 0.5, 0.1307]], "relaxed_in": "r²SCAN", "starting_structure": "a calculated one from the Alexandria database"}, "values": {"mean_charges_e": {"Y": 1.48, "Ag": -0.53, "In": -0.3}, "charges_of_unlike_sites_e": {"In1": -0.53, "In2": -0.42, "In3": -0.13}, "mean_basin_volumes_Å3": {"Y": 17.5, "Ag": 21.1, "In": 26.8}}, "ground_state": {"method": "r²SCAN", "program": "our DFT code", "energy_above_hull_meV_per_atom": 24, "magnetic_order": "none"}, "run_times": {"this_property": ["Our DFT code, r²SCAN single point with Bader charges (11 atoms, 324 k-points): 25 s on 4 vCPUs (AMD EPYC)."]}}